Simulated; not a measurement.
{"formula": "LaZnPO", "space_group": "P4/nmm", "property": "point defect", "of": {"defect": "Zn vacancy"}, "method": {"name": "DD-RSH-CAM supercell at one k-point, with the atoms held where r²SCAN left them after a search in PBEsol, and corrected for its size", "program": "VASP 6.6.1, with our DFT code for the band gap and the permittivities, and pydefect 0.10.1 for the correction"}, "notes": ["Charges from +2 to −2 were calculated, in a supercell of 64 atoms whose images lie 11.4 Å apart. There, at one mean-value k-point, away from Γ, VASP relaxed 19 defect structures with PBEsol, and then, with r²SCAN, the best at each charge that the defect held. A relaxation stops, often at its first step in the second functional, once it is predicted to gain under 4 meV more in the first or 8 meV in the second, and that gain is counted. One that runs out of steps may have up to 50 meV left. The size correction (after Kumagai and Oba) uses a static permittivity of 19 to 26 by axis.", "Only the nearest neighbours are listed, so longer bonds may be left out.", "In our tests on nine oxides of Zn, Cd or main-group metals, DD-RSH-CAM's gap was always wider than the measured one, by 0.7 eV on average. So this gap may be too wide, and levels may lie nearer one edge or both than is given."], "values": {"host_band_gap_eV": 1.74, "stable_charges": [2, 0, -2], "further_charges_may_be_stable": true, "transition_levels": [{"charges": "+2/0", "above_valence_band_eV": 0.23, "below_conduction_band_eV": 1.51}, {"charges": "0/-2", "above_valence_band_eV": 0.41, "below_conduction_band_eV": 1.33}]}, "structure": {"origin_choice": 2, "cell": {"a": 4.028, "c": 8.94}, "sites": [["La", "2c", 0.25, 0.25, 0.3608], ["Zn", "2a", 0.75, 0.25, 0], ["P", "2c", 0.25, 0.25, 0.8388], ["O", "2b", 0.75, 0.25, 0.5]], "relaxed_in": "r²SCAN", "starting_structure": "a calculated one from the Materials Project"}, "ground_state": {"method": "r²SCAN", "program": "our DFT code", "energy_above_hull_meV_per_atom": 0, "magnetic_order": "none"}, "notes_on_the_results": {"notes": ["VASP then ran DD-RSH-CAM on three of the defect's structures and on the perfect cell, with the atoms held. Those are the states that were stable in r²SCAN or might become so, and the hybrid hasn't tested any other charge. The valence-band top is the perfect cell's highest level, moved by r²SCAN's step from its k-point to the true top, and the gap of 1.7 eV is DD-RSH-CAM's by our DFT code. DD-RSH-CAM's share of exact exchange falls from 100% at short range to 12% at long range, which is the inverse of the crystal's electronic permittivity, and is half way between at 0.4 Å.", "As the Fermi level rises through the gap, the defect's charge goes from +2 to 0, then −2. (+2/0) lies 0.23 eV above the valence-band top and 1.51 eV below the conduction-band bottom. It takes more than one electron at once, and there the charge +1 lies at most 0.23 eV higher (which is what a free hole adds to the charge of 0), so the size of any negative U isn't known. (0/−2) lies 0.41 eV above the valence-band top and 1.33 eV below the conduction-band bottom. It takes more than one electron at once (negative U), and there the charge −1 lies 0.34 eV higher by a hydrogen-like estimate.", "Counting from the valence-band top, the study from r²SCAN's energies, in HSE06's gap of 1.4 eV, has (+2/0) at 0.07 eV; (0/−2) at 0.25 eV. That puts (+2/0) 1.37 eV and (0/−2) 1.18 eV below HSE06's conduction-band bottom.", "At a charge of −2, its 4 nearest P (at first 2.48 Å away) move about 0.1 Å outwards, and its 4 nearest Zn (at first 2.85 Å away) move about 0.2 Å inwards. At a charge of 0, its 4 nearest P (at first 2.48 Å away) move by up to 0.2 Å outwards and 0.8 Å inwards, and its 4 nearest Zn (at first 2.85 Å away) move by up to 0.5 Å outwards and 0.3 Å inwards, and two P have formed a bond of 2.32 Å. At a charge of +2, one P atom nearby moves 1.7 Å towards the site, and then has 2 P at 2.24 to 2.28 Å and 2 Zn at 2.40 to 2.57 Å.", "At a charge of 0 or above, the vacancy's holes can bond the anions around it in many ways. So further starting structures brought those anions together, or moved one towards the empty site. The most promising new structures, if any, were also relaxed in r²SCAN, and count where it finds them clearly lower. A still lower one isn't ruled out. Much of the conduction-band bottom lies on La, whose 4f levels r²SCAN misplaces, so the defect's levels are less sure than usual. That near the valence-band top, and at so high a charge, (+2/0) may not lie in the gap at all, given the error of the correction for the cell's size.", "The remaining notes are on the crystal's structure and ground state.", "At its size, the gap in r²SCAN is typically 20 to 40% too narrow, by our tests, and can be under half the real one."], "on_the_method": {"known_error": "This sort of defect wasn't checked systematically, but donors' levels deeper than 0.1 eV were 0.4 eV from measured ones on average, and anion vacancies' 0.2 eV."}}, "run_times": {"this_property": ["Our DFT code, r²SCAN DFPT permittivity and Born charges with their ground state (8 atoms, 144 k-points, 486-point k-mesh for the density and further k-points of its own for the field's response): 32 s on 16 vCPUs (AMD EPYC).", "Our DFT code, RPA@r²SCAN dielectric matrix at one q-point with its ground state (8 atoms, 4 k-points, 1,302 empty bands, 150 eV screening cutoff): 11 s on 16 vCPUs (AMD EPYC).", "Our DFT code, DD-RSH-CAM single point (8 atoms, 147 k-points): 37 s on 16 vCPUs (AMD EPYC).", "Our DFT code, DD-RSH-CAM's screened stand-in single point with band energies (8 atoms, 147 k-points, bands at 2 k-points): 62 s on 16 vCPUs (AMD EPYC).", "Our DFT code, r²SCAN single point (8 atoms, 64 k-points): 7 s on 4 vCPUs (AMD EPYC).", "Our DFT code, HSE06 single point with band energies (8 atoms, 147 k-points, bands at 2 k-points): 52 s on 16 vCPUs (AMD EPYC).", "Our DFT code, r²SCAN single point with band energies (8 atoms, 128 k-points, bands at 4 k-points): 7 s on 4 vCPUs (AMD EPYC).", "Our DFT code, r²SCAN DFPT Γ-point phonons, permittivity and Born charges with their ground state (8 atoms, 144 k-points, 486-point k-mesh for the density and further k-points of its own for the field's response): 33 s on 16 vCPUs (AMD EPYC).", "pydefect, finite-size charge corrections, 18 runs: 2 to 3 s each on 4 vCPUs, summing to 39 s.", "Its runs, timed or not, include those on the perfect crystal, and the semilocal search for the defect's structures."]}}